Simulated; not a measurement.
{"step": "Al(CH3)* + H* → Al* + CH4*", "face": "Cu(111)", "about": "Part of a network of reactions for the thermal atomic layer deposition of Cu on itself. The slab was cut from the crystal at rev-vdW-DF2's lattice (a = 3.608 Å), and is 6.2 Å thick, with its lowest 50% of atoms held. In rev-vdW-DF2's tests of this slab with Cl, CO and an adatom, a finer k-mesh than the energies' moved an energy of adsorption by up to 0.02 eV (1.4%), a wider cell (where the site was the same) by 0.03 eV (2.2%), and more held layers by 0.04 eV (3.0%), where the percentages are of those energies' mean size.", "method": "Plane-wave PAW DFT in our DFT code. rev-vdW-DF2 made the structures and vibrations, from starts that learned potentials proposed, and r²SCAN+rVV10, optB88-vdW and RPBE are single points on those structures. optB88-vdW is close kin to rev-vdW-DF2, so their agreement shows little, and RPBE has no dispersion, so it binds large fragments too weakly. A star marks what is adsorbed. Each fragment is alone in its cell on a clean face, where a film that grows is crowded and rough. Energies are electronic, with no zero-point energy unless they say so. The slab is Cu64, with its lowest 32 atoms held, in a cell of 0.90 nm² by 25 Å, with a dipole correction. Its k-mesh is 2×2 shifted for structures and 4×4 shifted for energies, which are extrapolated from a Gaussian smearing of 0.2 eV. Each energy had a search for lower electronic states. rev-vdW-DF2's also tested for a magnet, and the other methods have spin only where it found one. Wavenumbers are with the slab held still, so by the reduced mass the stretch of a bond to one of its atoms is too low, by up to about half where that atom is much the lighter. Reactants and products are each at their lowest found, and apart, from runs that aren't among those timed here. Atoms count as bonded within 1.22 times the sum of their covalent radii plus 0.1 Å, and hollows of different stacking aren't told apart.", "search": "The learned potential PET-MAD began 18 scans and 40 guesses with the bonds half made, and refined the lowest, which it also tried at 24 other places. Another learned potential climbed from 32 copies of the lowest tops. DFT tried 3 of the lowest paths, and a lower one may exist. Moves between sites and conformers are taken to be faster than the step. One calculator jumped between all these structures, which is the likely cause of any warning on its trajectory's energy.", "known_errors": ["Against 15 barriers of small molecules on Ru, Rh, Ir and NiAl, derived from measurements (three are those of functionals that match molecular beams, one of them RPBE), the mean absolute error was 0.41 eV (46% of the mean size) in rev-vdW-DF2, 0.50 (55%) in r²SCAN+rVV10, 0.35 (39%) in optB88-vdW and 0.16 (18%) in RPBE. On average rev-vdW-DF2 put the 7 from the gas 0.56 eV (77%) too low, the 5 splittings on the surface 0.29 eV (31%) too low and the 3 recombinations 0.28 eV (22%) too high. In rev-vdW-DF2, 29 differences between them of over 0.2 eV (0.87 on average) were 58% off, and 86% had the right sign. So rev-vdW-DF2 missed our pass mark (0.2 eV and 25%, with differences under 50% off and 85% right in sign). RPBE met it. Trends between faces are barely tested. No measured case had a halogen, a precursor or a large ligand, or was on Mo or a silicide.", "In all 26 whole reactions that were checked against tabulated enthalpies (of metal halides, carbonyls and RuO₄), all four methods put the way from the gaseous precursor to the film too far uphill, by a mean 1.6 to 1.9 eV a molecule (47% to 57% of the mean size). Their spread doesn't show this error, and how it's shared among the steps is unknown.", "A random 162 steps were searched again on PET-MAD alone, about three times as hard and from another seed. In rev-vdW-DF2 its top was over 0.1 eV lower (about 14% of a typical barrier) in 24, and that much higher in 11. Only 10 of the lower ones were converged saddles that lead to the products, and those were at most 0.5 eV lower.", "As a test of the program alone, VASP made r²SCAN+rVV10 single points on the same structures for 1099 steps of smaller fragments without spin. Its barriers differed from our DFT code's by a mean 0.004 eV (0.6% of their mean size), and by at most 0.03."], "outcome": "The top is a saddle that was converged on DFT's forces, with a negative curvature along its mode. DFT relaxations from its two sides gave the structures before and after it. Those could stop at 0.05 eV/Å, so either may be a shelf and no true minimum.", "top_above_the_reactants_eV": {"rev-vdW-DF2": 1.79, "r²SCAN+rVV10": 1.96, "optB88-vdW": 1.82, "RPBE": 1.9, "range": "0.17 eV, 9% of their mean size (0.17 eV without RPBE)"}, "reaction_energy_eV": {"rev-vdW-DF2": 0.41, "r²SCAN+rVV10": 0.66, "optB88-vdW": 0.36, "RPBE": 0.44, "range": "0.30 eV, 64% of their mean size (0.30 eV without RPBE)", "signs": "agree"}, "rates": {"about": "By transition-state theory, at kT/h over the highest in free energy of the top and the two sides, with no tunnelling, diffusion or count of equivalent paths. Where two fragments meet, a constant is per site, and is to be multiplied by both coverages. The adsorbate's atoms vibrate harmonically on a rigid slab, with imaginary modes and those under 50 cm⁻¹ raised to that, which understates the entropy of what is loosely bound.", "°C": [200, 300, 400], "forward": {"rev-vdW-DF2_zero_point_change_to_the_top_eV": -0.05, "rev-vdW-DF2_prefactor_over_the_top_at_300_°C_per_s": "4.0e+12", "log10_rate_constant_per_s": {"rev-vdW-DF2": [-6.0, -2.7, -0.4], "r²SCAN+rVV10": [-7.9, -4.2, -1.7], "optB88-vdW": [-6.3, -3.0, -0.6], "RPBE": [-7.2, -3.7, -1.2], "range": [1.9, 1.5, 1.3], "range_without_RPBE": [1.9, 1.5, 1.3]}}, "backward": {"rev-vdW-DF2_zero_point_change_to_the_top_eV": -0.15, "rev-vdW-DF2_prefactor_over_the_top_at_300_°C_per_s": "4.7e+10", "log10_rate_constant_per_s": {"rev-vdW-DF2": [-2.4, -0.1, 1.5], "r²SCAN+rVV10": [-1.6, 0.5, 2.0], "optB88-vdW": [-3.2, -0.8, 0.9], "RPBE": [-3.3, -0.8, 0.9], "range": [1.7, 1.3, 1.1], "range_without_RPBE": [1.6, 1.3, 1.1]}}}, "in_rev-vdW-DF2": {"apart": {"Al(CH3)*": "Al to 3 Cu", "H*": "H to 3 Cu", "Al*": "Al to 3 Cu", "CH4*": "no bond to the slab"}, "along_the_path": {"before": {"eV_against_the_top_on_the_structures_mesh": -1.58, "parting_Al1–C2_Å": 1.95, "forming_C2–H6_Å": 3.09, "bonded": "Al to 3 Cu; H to 1 Cu"}, "top": {"eV_against_the_top_on_the_structures_mesh": 0.0, "parting_Al1–C2_Å": 2.15, "forming_C2–H6_Å": 1.55, "bonded": "Al to 3 Cu; H to 1 Cu"}, "after": {"eV_against_the_top_on_the_structures_mesh": -1.42, "parting_Al1–C2_Å": 4.33, "forming_C2–H6_Å": 1.1, "bonded": "Al to 3 Cu"}}, "at_the_top": {"bonds_to_the_slab_Å": {"Al1–Cu(s)": [2.38, 2.39, 2.45], "H6–Cu(s)": [1.82]}, "own_bonds_Å": {"Al1–C2": 2.15, "C2–H3": 1.1, "C2–H4": 1.1, "C2–H5": 1.1, "Al1–H6": 1.81}, "bader_charge_e": 0.85, "bader_charges_e": {"Al1": 1.33, "C2": -0.51, "H3": 0.04, "H4": 0.03, "H5": 0.06, "H6": -0.1}, "work_function_eV": {"clean": 5.02, "with_it": 4.16}, "d_band_centre_of_the_bonded_atoms_when_clean_eV": -2.44, "largest_move_of_a_slab_atom_Å": 0.08, "wavenumbers_cm-1": "1257i 51 92 104 130 183 242 380 455 759 784 1099 1286 1396 1451 2913 2993 3027", "structure_Å": "Al1 0.00 0.00 1.86; C2 -0.12 -1.56 3.34; H3 -1.13 -1.35 3.74; H4 0.66 -1.14 4.00; H5 0.02 -2.64 3.32; H6 -0.09 -1.80 1.82; Cu(s) -0.02 -1.61 0.01; Cu(s) -1.33 0.71 0.00; Cu(s) 1.31 0.71 -0.01"}}, "run_times": ["a search for a fragment's poses with the learned potential PET-MAD (69 atoms): 196 s on 16 vCPUs (AMD EPYC).", "a search for a step's saddles with the learned potential PET-MAD (70 atoms): 1,693 s on 16 vCPUs (AMD EPYC).", "rev-vdW-DF2 search for a saddle and its ends in our DFT code, with the learned potential PET-MAD choosing the steps, 2 runs (70 atoms): 639 to 778 s each on 16 vCPUs (AMD EPYC).", "rev-vdW-DF2 relaxation of a slab in our DFT code (64 atoms): 33 s on 16 vCPUs (AMD EPYC).", "rev-vdW-DF2 single point on a slab in our DFT code, with a search for lower electronic states, 3 runs (64 to 70 atoms): 22 to 497 s each on 16 vCPUs (AMD EPYC).", "r²SCAN+rVV10 single point on a slab in our DFT code, with a search for lower electronic states, 2 runs (64 to 70 atoms): 210 to 377 s each on 16 vCPUs (AMD EPYC, Intel Xeon).", "optB88-vdW single point on a slab in our DFT code, with a search for lower electronic states, 2 runs (64 to 70 atoms): 73 to 80 s each on 16 vCPUs (Intel Xeon).", "RPBE single point on a slab in our DFT code, with a search for lower electronic states, 2 runs (64 to 70 atoms): 50 to 57 s each on 16 vCPUs (AMD EPYC).", "searches for saddles and their ends with a learned potential, and not DFT (70 atoms): 36 s on one shared H100.", "rev-vdW-DF2 force constants of an adsorbate by finite differences in our DFT code (70 atoms): 653 s on 16 vCPUs (AMD EPYC)."]}